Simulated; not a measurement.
{"formula": "Y2MgRh4Ge3", "space_group": "P-4m2", "property": "optical response and colour of a metal", "method": {"name": "r²SCAN", "program": "dft", "known_error": "In our tests on 21 metals, its reflectance near 633 nm missed the measured one by 4 percentage points in the median, but by 19 to 28 in copper, TiN and AuAl₂, and in an earlier test by 38 in VN."}, "notes": ["The spectrum is that of independent particles, without local fields or spin–orbit coupling. The free electrons' damping isn't calculated, but taken as 0.1 eV. The transitions between bands are smeared by 0.1 eV, and their lifetimes, which would smooth peaks and dips, are left out.", "A reflectance is a flat surface's at normal incidence, and the colour is that of its mirror reflection in daylight. They and ε are means over polarisations. The film is free-standing and has that mean ε, and the sunlight is AM1.5G. The sphere is far smaller than the wavelength, and a value for a range is a mean over photon energy. The dip is the lowest clear local minimum from 390 to 750 nm, and its place is only rough.", "The lowest plasmon is taken as the first energy at which ε₁ rises through zero with an ε₂ under 2, or under 5 if that zero is sharp. The strongest peak of energy loss can lie far higher. Over 8 eV ε₁ often grazes zero, so the plasmon can be many eV wide, and another zero could have counted. Its energy hasn't been tested against measurement."], "values": {"unscreened_plasma_energy_of_free_electrons_eV": 4.0, "least_unscreened_plasma_energy_over_polarisations_eV": 3.72, "polarisation_of_plasmon_and_onset": "across c", "lowest_plasmon_eV": 16.65, "interband_onset_eV": null, "reflectance_percent": {"450 nm": 53, "550 nm": 50, "633 nm": 49, "650 nm": 51}, "permittivity_at_633_nm": {"ε1": 0.13, "ε2": 16}, "dip_in_reflectance": {"wavelength_nm": 600, "reflectance_percent": 48}, "interband_ε2": {"0.5 eV": 61, "0.75 eV": 39, "1 eV": 34, "1.25 eV": 25, "1.5 eV": 18, "2 eV": 15, "3 eV": 10, "5 eV": 6.2}, "colour_CIELAB": {"L*": 76, "a*": -2, "b*": -2, "C*": 3}, "sunlight_absorbed_by_an_opaque_piece_percent": 42, "daylight_through_a_10_nm_film_percent": 26, "width_of_hyperbolic_range_eV": 0.0, "absorption_of_a_small_sphere_in_water_um2_per_um3": {"400 to 700 nm": 19, "700 to 1350 nm": 6.0}, "mean_interband_ε2_from_800_to_2500_nm": 33}, "structure": {"cell": {"a": 4.082, "c": 10.659}, "sites": [["Y", "2g", 0, 0.5, 0.2571], ["Mg", "1a", 0, 0, 0], ["Rh", "1c", 0.5, 0.5, 0.5], ["Rh", "1d", 0, 0, 0.5], ["Rh", "2g", 0, 0.5, 0.8546], ["Ge", "1b", 0.5, 0.5, 0], ["Ge", "2g", 0, 0.5, 0.6273]], "relaxed_in": "r²SCAN", "starting_structure": "a calculated one from the Alexandria database"}, "ground_state": {"method": "r²SCAN", "program": "dft", "energy_above_hull_meV_per_atom": 39, "magnetic_order": "none"}, "notes_on_the_results": {"notes": ["The free electrons' plasma energy is 4.00 eV (4.1 across c and 3.7 along c). The plasmon is given for light polarised across c, where the crystal conducts best. That polarisation's ε₁ first rises through zero at 1.40 eV, but with an ε₂ of 20 that is too damped to count as a plasmon. The lowest zero that is sharp, or has little loss, is the plasmon at 16.65 eV.", "For light polarised across c, the ε₂ of the transitions between bands is already over 1 at 0.3 eV, the lowest energy that is looked at, so no onset is given. A clear window, in which it stays under 1 just above the plasmon, is looked for only where the plasmon lies under 5 eV.", "At 633 nm, by axis, ε is 0.92 + 18i across c and −1.4 + 10i along c. Depending on the polarisation, it reflects 51% across c and 45% along c, a contrast of 6 points.", "The absorption of a small sphere of it in water has no strong, clear peak between 0.5 and 5 eV, but rises to 62 μm² per μm³ by 5 eV. The sphere's plasmon needs ε₁ near −3.5 and a small ε₂.", "From 3.96 eV to 6.55 eV, ε₁ is negative for one polarisation and positive for another, and that is the widest of several such stretches. But to count as hyperbolic it has to be larger in size than ε₂ in both, and no such range is 0.05 eV wide. Within that stretch it comes nearest at 5.80 eV, where ε is 1.1 + 6.4i across c and −1.1 + 6.5i along c."]}, "run_times": {"this_property": ["r²SCAN single point with independent-particle optics (10 atoms, 324 k-points, 162-point k-mesh for the optics, 158 bands, k·p interpolation between the k-points): 1.8 min on 4 vCPUs (AMD EPYC)."]}}